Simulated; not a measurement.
{"formula": "VTe3", "space_group": "P2_1/m", "property": "altermagnetism and spin splitting", "method": {"name": "r²SCAN+rVV10", "program": "dft", "known_error": "Its classing of a given order agreed with a second analysis for all 137 antiferromagnets in our tests, so it is as sure as the calculated order and structure."}, "notes": ["These values belong to the calculated collinear order, which may well not be the real one, and another order would have others.", "The values leave out spin–orbit coupling.", "The remaining notes are on the crystal's structure and ground state.", "A non-collinear magnetic order, of which none was calculated, may be lower.", "r²SCAN+rVV10 can give a metal moments that are too large, or that the real one lacks, and can choose the wrong order."], "caution": "The crystal's structure or ground state is in some doubt; see the notes after the results.", "values": {"is_altermagnet": false, "largest_spin_moment_within_a_sphere_μB": 1.79}, "structure": {"cell": {"a": 6.096, "b": 3.679, "c": 10.143, "beta": 101.05}, "sites": [["V", "2e", 0.2575, 0.25, 0.3341], ["Te", "2e", 0.051, 0.25, 0.7972], ["Te", "2e", 0.6297, 0.25, 0.8517], ["Te", "2e", 0.707, 0.25, 0.4577]], "relaxed_in": "r²SCAN+rVV10", "starting_structure": "a calculated one from the Alexandria database"}, "ground_state": {"method": "r²SCAN+rVV10", "program": "dft", "energy_above_hull_meV_per_atom": 135, "magnetic_order": "antiferromagnetic"}, "notes_on_the_results": {"notes": ["In the calculated order, spins are opposed in all of the V–V pairs at 3.68 Å and in half at 4.43 Å. The real crystal's pattern can be another.", "It isn't an altermagnet, since a translation takes one spin's atoms to the other's, which makes the two spins' bands the same at every k-point. None of the orders that were searched is one.", "The remaining notes are on the crystal's structure and ground state.", "Started from a learned potential's guess instead, DFT relaxes the crystal into another form, with space group P-1 and 28.48 Å³ per atom, which is 17 meV per atom lower.", "Another structure of this formula, one built by analogy with a form of CrTe₃, in space group P2_1/c, lies 78 meV per atom below the crystal.", "In its magnetic order, a distortion shifts atoms by up to 0.01 Å, which is averaged out in the structure that is given."]}}